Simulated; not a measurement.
{"formula": "C15H18N2", "space_group": "P-1", "property": "relaxed structure and formation energy", "method": {"name": "r²SCAN+rVV10", "program": "dft", "known_error": "On molecular and organic crystals with hydrogen in our tests, none with a Hubbard U, it put 14 formation energies 0.1 eV per atom below their measured enthalpies, and made volumes 5% too small, on average. Its competing phases and elements may have used any of our builds. Put on one zero, their energies agreed within 0.13 meV per atom in nine of ten, but about one magnetic run in fifty ended in another state."}, "notes": ["The hull is built from a list of measured and predicted phases of these elements, in the same method. Most of those were relaxed by a learned potential and then loosely by DFT, which in a few left the potential's cell as it was.", "The formation energy leaves out zero-point energy, which matters with so much hydrogen, and in our tests those of compounds rich in N–H bonds lay 0.06 to 0.19 eV per atom below their measured enthalpies.", "The cohesive energy is relative to free atoms, and not to free molecules.", "An organic compound can lie far above the hull and still keep, since its bonds change only over high barriers.", "The groups are judged by their atoms' distances, and leave out bonds to metals.", "A label such as C1 counts that element's sites, in the structure's order.", "The formation energy is relative to graphite, H₂ molecules and N₂ molecules.", "Our list of phases has no other structure of this formula, so none was compared.", "In a crystal of molecules, the gap in r²SCAN+rVV10 was typically 35 to 45% narrower than by G₀W₀ in our tests."], "values": {"formation_energy_eV_per_atom": -0.079, "energy_above_hull_meV_per_atom": 115, "cohesive_energy_eV_per_atom": 4.86, "band_gap_eV": 3.2, "gap_is_direct": false, "least_direct_gap_eV": 3.25, "density_g_per_cm3": 1.25, "volume_Å3_per_atom": 8.6, "magnetic_order": "none", "covalent_groups_of_non_metals_per_formula_unit": {"C15H18N2": 1}, "dimensions_of_bonding": 0, "is_polar": false, "nearest_neighbours_Å": {"H–N": 1.03, "C–H": 1.08, "C–N": 1.34, "C–C": 1.38}, "neighbours": {"C1, C2, C7 and C12": "1 H at 1.08 to 1.09 Å and 2 C at 1.38 to 1.41 Å (C–C–C 118 to 122°)", "C3, C8, C10 and C14": "3 C at 1.38 to 1.50 Å", "C4": "1 H at 1.09 Å, 1 N at 1.34 Å and 1 C at 1.38 Å (N–C–C 124°)", "C5, C9, C11 and C15": "3 H at 1.09 to 1.10 Å and 1 C at 1.50 Å", "C6": "2 N at 1.35 and 1.36 Å and 1 C at 1.41 Å", "C13": "2 C at 1.41 Å and 1 N at 1.41 Å", "H1, H2, H3, H4, H5, H6, H7, H8, H9, H10, H11, H12, H13, H14, H15, H16 and H18": "1 C at 1.08 to 1.10 Å", "H17": "1 N at 1.03 Å, facing 1 N at 1.89 Å (N–H···N 178°)", "N1": "2 C at 1.34 and 1.35 Å (118° apart)", "N2": "1 H at 1.03 Å and 2 C at 1.36 and 1.41 Å (C–N–C 125°)"}, "lowest_mixture_of_other_formulas": [{"formula": "CH4", "space_group": "I-43m", "share_of_atoms": 0.429, "formation_energy_eV_per_atom": -0.258, "structure_is_from": "the Materials Project"}, {"formula": "C", "share_of_atoms": 0.343}, {"formula": "NH3", "space_group": "P2_13", "share_of_atoms": 0.229, "formation_energy_eV_per_atom": -0.365, "structure_is_from": "the Materials Project"}], "energy_above_that_mixture_meV_per_atom": 115}, "structure": {"cell": {"a": 7.258, "b": 7.995, "c": 10.759, "alpha": 81.4, "beta": 77.14, "gamma": 86.98}, "sites": [["C", "2i", 0.0125, 0.2333, 0.4699], ["C", "2i", 0.0273, 0.5249, 0.6823], ["C", "2i", 0.0913, 0.3525, 0.3644], ["C", "2i", 0.1772, 0.7506, 0.4752], ["C", "2i", 0.1961, 0.9301, 0.1273], ["C", "2i", 0.2203, 0.52, 0.6219], ["C", "2i", 0.2209, 0.2277, 0.0084], ["C", "2i", 0.2357, 0.0541, 0.0059], ["C", "2i", 0.2485, 0.5301, 0.9073], ["C", "2i", 0.2578, 0.3449, 0.8965], ["C", "2i", 0.2987, 0.3499, 0.3066], ["C", "2i", 0.2897, 0.9984, 0.8863], ["C", "2i", 0.3061, 0.2853, 0.7765], ["C", "2i", 0.3242, 0.11, 0.7717], ["C", "2i", 0.3803, 0.0401, 0.6467], ["H", "2i", 0.0285, 0.5722, 0.2385], ["H", "2i", 0.098, 0.134, 0.5105], ["H", "2i", 0.1063, 0.5844, 0.9102], ["H", "2i", 0.0923, 0.8383, 0.1224], ["H", "2i", 0.1386, 0.9938, 0.211], ["H", "2i", 0.1808, 0.2746, 0.1005], ["H", "2i", 0.2412, 0.8371, 0.3906], ["H", "2i", 0.2893, 0.5515, 0.9954], ["H", "2i", 0.3025, 0.8635, 0.8817], ["H", "2i", 0.3393, 0.4623, 0.2364], ["H", "2i", 0.2912, 0.9343, 0.6459], ["H", "2i", 0.3724, 0.1358, 0.5647], ["H", "2i", 0.3251, 0.8603, 0.1425], ["H", "2i", 0.3403, 0.2385, 0.2579], ["H", "2i", 0.3419, 0.6013, 0.8252], ["H", "2i", 0.3811, 0.3452, 0.3807], ["H", "2i", 0.471, 0.3897, 0.5964], ["H", "2i", 0.4743, 1.0092, 0.3684], ["N", "2i", 0.2935, 0.6319, 0.5182], ["N", "2i", 0.3438, 0.3999, 0.6611]], "relaxed_in": "r²SCAN+rVV10", "before_relaxation": {"source": "a measured one from the Crystallography Open Database", "space_group": "P-1", "cell": {"a": 7.636, "b": 8.035, "c": 11.208, "alpha": 79.42, "beta": 73.39, "gamma": 84.1}, "sites": [["C", "2i", 0.0135, 0.2429, 0.4619], ["C", "2i", 0.0328, 0.518, 0.6872], ["C", "2i", 0.0858, 0.3625, 0.3569], ["C", "2i", 0.1707, 0.7456, 0.4811], ["C", "2i", 0.2069, 0.9231, 0.1218], ["C", "2i", 0.2205, 0.5175, 0.6248], ["C", "2i", 0.2254, 0.2221, 0.0032], ["C", "2i", 0.2414, 0.0497, 0.0014], ["C", "2i", 0.2492, 0.5267, 0.9026], ["C", "2i", 0.2598, 0.3409, 0.8936], ["C", "2i", 0.2889, 0.3633, 0.2958], ["C", "2i", 0.2918, 0.9972, 0.8848], ["C", "2i", 0.3072, 0.2843, 0.7773], ["C", "2i", 0.3232, 0.1099, 0.7728], ["C", "2i", 0.3729, 0.0453, 0.6491], ["H", "2i", 0.0121, 0.564, 0.2402], ["H", "2i", 0.0901, 0.1553, 0.4933], ["H", "2i", 0.1255, 0.5748, 0.9042], ["H", "2i", 0.1246, 0.8389, 0.1189], ["H", "2i", 0.1504, 0.9821, 0.1937], ["H", "2i", 0.1896, 0.2607, 0.0824], ["H", "2i", 0.218, 0.8258, 0.4079], ["H", "2i", 0.2777, 0.5403, 0.98], ["H", "2i", 0.3052, 0.8791, 0.8817], ["H", "2i", 0.3167, 0.4654, 0.2323], ["H", "2i", 0.3213, 0.9346, 0.6615], ["H", "2i", 0.3234, 0.1254, 0.5882], ["H", "2i", 0.3232, 0.8661, 0.131], ["H", "2i", 0.329, 0.2625, 0.2553], ["H", "2i", 0.3376, 0.5857, 0.8293], ["H", "2i", 0.3531, 0.3624, 0.3602], ["H", "2i", 0.453, 0.393, 0.6046], ["H", "2i", 0.4936, 0.9664, 0.3829], ["N", "2i", 0.2889, 0.6294, 0.5212], ["N", "2i", 0.3451, 0.402, 0.6632]]}}, "measured": ["Measured at 173 K: a = 7.636 Å, b = 8.035 Å, c = 11.208 Å, α = 79.42°, β = 73.39° and γ = 84.10° (Glatz et al., Zeitschrift für Kristallographie - New Crystal Structures 222, 265, 2007; COD 8102146). The relaxed volume is 7.0% smaller. In the measured cell, the relaxed fractional coordinates put every atom but H within 0.18 Å of its measured place, and every H within 0.40 Å. A measured place of H is often rough, above all where it was found with X-rays, which hardly see H and put it too near the atom that it is bonded to."], "notes_on_the_results": {"notes": ["DFT reaches this structure both by itself and after a learned potential has taken the relaxation's first steps. No distortion of lower symmetry was looked for, except any that an order of spins or orbitals brings, so the crystal may be unstable against one.", "Its volume ends 7% smaller than in the measured structure from which it began. The calculation leaves out thermal and zero-point expansion.", "The strongest bonds, judged by their lengths, form separate C₁₅H₁₈N₂ groups, and the shortest contact between those is H–N at 1.89 Å. Between atoms other than H it is N–N at 2.92 Å.", "No moments survive from a start with parallel spins.", "The band gap is indirect, from a point near k = (0.29, 0.29, 0.49) to a point near k = (−0.13, 0.31, 0.09). The least direct gap lies at a point near k = (−0.17, 0.42, 0.06). Here k is in the reciprocal axes of the conventional cell."]}, "run_times": {"relaxation_and_ground_state": ["The learned potential PET-MAD, first guess at the structure, which DFT may not use (70 atoms): 43 s on 4 vCPUs (AMD EPYC).", "r²SCAN+rVV10 single point, 2 runs (70 atoms, 18 k-points, spin-polarised): 13 s each on 16 vCPUs (AMD EPYC).", "r²SCAN+rVV10 relaxation, 5 runs (70 atoms): from 9 s (12 k-points, 2 steps) to 48 s (18 k-points, 15 steps) on 16 vCPUs (AMD EPYC), summing to 2.0 min.", "r²SCAN+rVV10 single point with band energies, 3 runs (70 atoms, 18 k-points): from 11 s (bands at 15 k-points) to 22 s (bands at 82 k-points) on 16 vCPUs (AMD EPYC), summing to 52 s.", "Together these used 56 vCPU-minutes."]}}